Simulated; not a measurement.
{"formula": "Nb2Cr3Ga", "space_group": "R-3m", "property": "electric field gradients and quadrupole couplings", "method": {"name": "r²SCAN", "program": "dft", "known_error": "In our tests on 74 crystals, 83 quadrupole couplings of various elements lay typically 10% from the measured ones, and within 25% four times in five, though small ones can be far off."}, "notes": ["The gradients are for atoms at rest. Vzz is the tensor's principal value of largest size. A coupling is the size of eQVzz/h, for the isotope's tabulated quadrupole moment Q (Stone, IAEA, INDC(NDS)-0833, 2021).", "The remaining notes are on the crystal's structure and ground state.", "r²SCAN puts the magnetic metals Cr, Fe and Co too low in energy beside many of their compounds, so one that has been made can seem unstable, most of all where that element is among its competing phases."], "caution": "Some of these results are doubtful; see the notes after them.", "structure": {"cell": {"a": 4.81, "c": 12.59}, "sites": [["Nb", "6c", 0, 0, 0.3777], ["Cr", "9d", 0.5, 0, 0.5], ["Ga", "3a", 0, 0, 0]], "relaxed_in": "r²SCAN", "starting_structure": "a calculated one from the Alexandria database"}, "values": {"sites": {"Nb": {"Vzz_1e21_V_per_m2": -1.56, "asymmetry": 0.0, "isotope": "93Nb", "quadrupole_coupling_size_MHz": 12.0, "highest_NQR_line_MHz": 2.01}, "Cr": {"Vzz_1e21_V_per_m2": 3.43, "asymmetry": 0.09, "isotope": "53Cr", "quadrupole_coupling_size_MHz": 12.4, "highest_NQR_line_MHz": 6.22}, "Ga": {"Vzz_1e21_V_per_m2": -5.09, "asymmetry": 0.0, "Vzz_axis": "along c", "isotope": "69Ga", "quadrupole_coupling_size_MHz": 21.0, "highest_NQR_line_MHz": 10.5}}}, "ground_state": {"method": "r²SCAN", "program": "dft", "energy_above_hull_meV_per_atom": 149, "magnetic_order": "none"}, "notes_on_the_results": {"notes": ["By Löwdin's projections, Ga's p orbital along the axis of Vzz holds 0.91 electrons, and the two across it 0.86 each on average. These counts move charge from anions to cations, so they compare only between sites with like neighbours, and to about 0.03 electron. In our tests an imbalance of under 0.2 electron followed the gradient poorly.", "At Nb and Cr, a coarser mesh of k-points may change the gradient by up to a quarter, or by 0.04 × 10²¹ V/m² where it is small."]}, "run_times": {"this_property": ["r²SCAN single point with electric field gradients (6 atoms, 17×17×17 k-mesh): 12 s on 16 vCPUs (AMD EPYC).", "r²SCAN single point with electric field gradients (6 atoms, 13×13×13 k-mesh): 22 s on 4 vCPUs (AMD EPYC).", "r²SCAN single point (6 atoms, 10×10×10 k-mesh): 15 s on 4 vCPUs (AMD EPYC).", "Together these used 5.7 vCPU-minutes."]}}